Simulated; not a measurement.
{"material": "amorphous Si₇₈La₂₂ oxide", "nominal_atomic_percent": {"La": 7.61, "O": 65.4, "Si": 26.99}, "how_its_cells_were_made": "The learned potential PET-MAD-S 1.6 cooled 6 melts of about 103 atoms (starting temperature 3800 to 4300 K) at 84 to 94 K/ps, with its pressure corrected to DFT's, to 45% of their starting temperature, and then to 300 K in a few ps. VASP, in r²SCAN+rVV10 without spin, then relaxed each glass's atoms and volume at 0 K. Springs kept the hot anions from pairing. So fast a quench leaves more disorder than a real glass has, and the composition may really crystallise or unmix.", "cell": "Number 1 of 6. One cell's values scatter about the glass's.", "atoms_in_the_cell": {"La": 8, "O": 66, "Si": 27}, "structure": {"method": "A learned potential's quench, last relaxed in r²SCAN+rVV10 by our DFT code.", "cubic_cell_side_angstrom": 11.311, "positions_angstrom": {"La": [[8.27, 5.22, 4.81], [2.25, 5.04, 8.35], [11.09, 2.8, 5.84], [3.2, 10.09, 0.64], [5.58, 1.67, 1.58], [10.01, 5.9, 8.05], [7.73, 4.64, 11.02], [10.19, 10.51, 0.32]], "O": [[1.97, 9.08, 2.86], [9.26, 3.9, 9.36], [1.68, 7.64, 0.35], [4.09, 4.63, 4.24], [3.65, 3.41, 6.55], [2.99, 10.71, 4.64], [0.82, 6.7, 9.29], [3.65, 1.97, 4.37], [10.72, 9.37, 2.13], [9.56, 3.36, 3.69], [7.8, 9.76, 6.36], [3.45, 6.72, 7.44], [9.2, 10.57, 8.66], [1.3, 1.07, 3.43], [1.66, 3.66, 4.92], [7.85, 2.5, 1.61], [1.08, 7.36, 6.68], [5.18, 5.46, 1.87], [10.3, 1.38, 2.06], [0.2, 3.09, 10.32], [7.07, 8.78, 3.38], [5.74, 8.47, 5.75], [7.85, 6.95, 6.38], [2.77, 9.36, 7.31], [7.62, 8.66, 10.74], [8.76, 3.54, 6.5], [5.94, 6.55, 4.06], [4.92, 4.19, 8.59], [7.91, 1.12, 5.71], [0.45, 10.43, 8.04], [3.87, 3.25, 1.61], [10.21, 8.57, 7.03], [3.26, 2.76, 9.82], [7.91, 10.32, 1.39], [6.26, 6.34, 10.4], [6.26, 0.08, 3.14], [4.51, 8.82, 3.36], [1.03, 2.86, 1.49], [2.57, 0.29, 8.8], [1.0, 0.2, 0.87], [9.47, 1.38, 10.18], [9.91, 3.81, 1.07], [5.45, 9.81, 0.53], [6.27, 3.01, 6.6], [10.3, 6.34, 5.54], [7.32, 11.23, 10.36], [2.65, 5.71, 1.9], [0.43, 6.96, 2.56], [3.56, 0.35, 2.27], [0.35, 4.42, 7.45], [4.76, 1.55, 8.19], [10.69, 1.94, 7.97], [3.76, 4.99, 10.91], [10.85, 8.74, 10.43], [0.03, 8.66, 4.59], [2.92, 8.03, 5.12], [6.75, 8.23, 8.34], [8.59, 6.57, 9.64], [5.85, 3.23, 10.85], [10.04, 11.04, 6.17], [6.64, 4.13, 3.63], [8.68, 10.67, 3.94], [7.73, 1.56, 8.24], [2.02, 9.2, 9.78], [0.57, 5.29, 0.43], [4.28, 0.57, 10.78]], "Si": [[8.37, 0.53, 9.28], [5.42, 5.12, 3.45], [3.22, 3.45, 4.93], [4.54, 3.78, 10.14], [3.09, 9.2, 4.06], [3.82, 4.79, 1.26], [0.91, 8.0, 10.23], [0.12, 3.75, 0.49], [1.97, 10.16, 8.44], [2.9, 0.72, 3.67], [3.74, 1.22, 9.44], [6.94, 9.96, 0.06], [2.64, 7.84, 6.69], [10.28, 10.14, 7.51], [8.53, 10.94, 5.52], [4.92, 2.99, 7.46], [11.04, 7.72, 5.85], [5.78, 8.17, 4.15], [7.21, 7.44, 9.72], [10.27, 2.62, 9.34], [7.4, 10.34, 2.98], [7.06, 8.3, 6.73], [0.65, 1.34, 1.95], [7.74, 2.32, 6.78], [0.39, 8.54, 3.01], [1.32, 6.39, 1.35], [9.3, 2.72, 2.24]]}}, "density": {"method": "The volume that VASP's r²SCAN+rVV10 gave after the learned potential's quench.", "known_error": "It was 4% from the measured density (root mean square) in 45 oxide glasses and dense films.", "g_per_cm3": 3.36}, "thermal_conductivity": {"method": "Calculated by the harmonic theory of Allen and Feldman, in r²SCAN+rVV10 without spin, by our plane-wave PAW DFT code. That relaxed the cell's atoms again at its volume, to 0.003 eV/Å, and found its force constants by perturbation theory, at 500 eV and Γ. They were interpolated to 4×4×4 wavevectors, with the long-ranged forces of the Born charges. A mode's diffusivity sums its couplings to the others by the heat flux, and we gave that sum's delta function a Gaussian's standard deviation of 1.4 meV, which is four spacings of the lower half of the modes. The modes have Bose–Einstein statistics, and the structure is frozen at every temperature. Anharmonicity, the long free paths of sound waves, any electrons' heat and a film's interfaces are left out.", "known_error": "It usually reads low, and it failed its check on films. For about 55 bulk oxide glasses at room temperature, it gave a median 0.8 of the measured value, and 0.65 to 1.1 for eight in ten. About a quarter of those were measured as diffusivities, which we multiplied by our own heat capacities. For 19 oxide and nitride films the median was 0.8 too, but that range was 0.5 to 1.6, and it predicted the changes between one laboratory's films no better than assuming none. In–Zn and In–Ga–Zn oxides read 0.45 to 0.75, and no oxide of Hf or Zr could be checked. Other temperatures are nearly unchecked, and the cold values can be much lower still, as Si₃N₄'s was at 100 K.", "at_300_k_w_per_m_k": 0.718, "along_x_y_and_z_at_300_k_w_per_m_k": [0.668, 0.743, 0.744], "by_temperature_w_per_m_k": {"100 K": 0.376, "150 K": 0.505, "200 K": 0.598, "250 K": 0.666, "300 K": 0.718, "400 K": 0.791, "500 K": 0.837, "600 K": 0.867}}, "dielectric_response": {"method": "Perturbation theory in r²SCAN+rVV10 by our DFT code, on a shifted 2×2×2 mesh, with the ions' part from the harmonic modes at Γ. One soft mode can dominate that part in a cell.", "known_error": "These weren't themselves checked against measurements. In 356 oxide cells both constants were a median 2% above those of a method in VASP, whose static constant erred by about 25% against measured oxides. That one was 1.6 to 1.8 times too high for five of nine films with much La or Zr, and only 0.4 to 0.6 of the four highest measured constants, those of Nb₂O₅, SrTa₂O₆, LaLuO₃ and a bismuth borate.", "electronic_dielectric_constant": 2.66, "static_dielectric_constant": 7.92, "mean_born_charges_e": {"La": 3.86, "O": -1.8, "Si": 3.27}}, "run_times": ["r²SCAN+rVV10 relaxation, perturbation theory with a field and Allen–Feldman sums in our DFT code (101 atoms): 465 s on 16 vCPUs (AMD EPYC)."]}